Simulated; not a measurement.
{"formula": "Y2NiAl8", "space_group": "P4/mmm", "property": "electric field gradients and quadrupole couplings", "method": {"name": "r²SCAN", "program": "dft", "known_error": "In our tests on 74 crystals, 83 quadrupole couplings of various elements lay typically 10% from the measured ones, and within 25% four times in five, though small ones can be far off."}, "notes": ["The gradients are for atoms at rest. Vzz is the tensor's principal value of largest size. A coupling is the size of eQVzz/h, for the isotope's tabulated quadrupole moment Q (Stone, IAEA, INDC(NDS)-0833, 2021). A site's number counts its element's sites in the structure's order."], "caution": "Some of these results are doubtful; see the notes after them.", "values": {"sites": {"Y": {"Vzz_1e21_V_per_m2": 0.52, "asymmetry": 0.0}, "Ni": {"Vzz_1e21_V_per_m2": null}, "Al1": {"Vzz_1e21_V_per_m2": 2.29, "asymmetry": 0.22, "Vzz_axis": "at right angles to c", "isotope": "27Al", "quadrupole_coupling_size_MHz": 8.13, "highest_NQR_line_MHz": 2.42}, "Al2": {"Vzz_1e21_V_per_m2": 1.93, "asymmetry": 0.0, "Vzz_axis": "along c", "isotope": "27Al", "quadrupole_coupling_size_MHz": 6.84, "highest_NQR_line_MHz": 2.05}, "Al3": {"Vzz_1e21_V_per_m2": 3.43, "asymmetry": 0.27, "Vzz_axis": "at right angles to c", "isotope": "27Al", "quadrupole_coupling_size_MHz": 12.2, "highest_NQR_line_MHz": 3.6}}}, "structure": {"cell": {"a": 4.219, "c": 11.044}, "sites": [["Y", "2g", 0, 0, 0.3082], ["Ni", "1a", 0, 0, 0], ["Al", "2e", 0, 0.5, 0.5], ["Al", "2h", 0.5, 0.5, 0.3026], ["Al", "4i", 0, 0.5, 0.1184]], "relaxed_in": "r²SCAN", "starting_structure": "a calculated one from the Alexandria database"}, "ground_state": {"method": "r²SCAN", "program": "dft", "energy_above_hull_meV_per_atom": 34, "magnetic_order": "none"}, "notes_on_the_results": {"notes": ["In 10²¹ V/m², Vzz comes out as −0.57 (asymmetry 0.00) at Ni. That isn't given as a value, since it changes much with the k-points.", "By Löwdin's projections, Al1's p orbital along the axis of Vzz holds 0.60 electrons, and the two across it 0.75 each on average; Al2's p orbital along the axis of Vzz holds 0.65 electrons, and the two across it 0.76 each on average; Al3's p orbital along the axis of Vzz holds 0.59 electrons, and the two across it 0.80 each on average. These counts move charge from anions to cations, so they compare only between sites with like neighbours, and to about 0.03 electron. In our tests such counts followed large changes of a gradient, but not always those of about 10%.", "At Y, a coarser mesh of k-points may change the gradient by up to a quarter, or by 0.04 × 10²¹ V/m² where it is small."]}, "run_times": {"this_property": ["r²SCAN single point with electric field gradients (11 atoms, 968 k-points): 9 s on 16 vCPUs (AMD EPYC).", "r²SCAN single point with electric field gradients (11 atoms, 432 k-points): 14 s on 4 vCPUs (AMD EPYC).", "r²SCAN single point (11 atoms, 432 k-points): 18 s on 4 vCPUs (AMD EPYC).", "Together these used 4.5 vCPU-minutes."]}}